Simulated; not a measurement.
{"formula": "Na3Y2PaSe6", "space_group": "C2/m", "property": "relaxed structure and formation energy", "method": {"name": "r²SCAN+rVV10", "program": "dft", "known_error": "On compounds of Pa to Cm in our tests, with or without rVV10, it missed over 50 measured formation enthalpies by 0.07 to 0.08 eV per atom and 147 volumes by 2.2% on average. Its competing phases and elements may have used any of our builds. Put on one zero, their energies agreed within 0.13 meV per atom in nine of ten, but about one magnetic run in fifty ended in another state."}, "notes": ["A learned potential took the relaxation's first steps, and DFT finished it. No distortion of lower symmetry was looked for, except any that an order of spins or orbitals brings, so the crystal may be unstable against one.", "The values with spin–orbit coupling rest on a further run, with no atom moved and the spins started along c. All the others leave it out. With Pa to Cm we haven't tested the coupling's effect on the formation energy against measurement, and it can differ much between functionals and between programs.", "The hull is built from a list of measured and predicted phases of these elements, in the same method. Most of those were relaxed by a learned potential and then loosely by DFT, which in a few left the potential's cell as it was.", "In our tests the cohesive energies of 22 transition metals missed by 0.4 eV per atom on average, and a compound carries its elements' errors in proportion.", "In our tests the cohesive energies of Th to Cm missed by up to 1 eV per atom.", "The states at the Fermi level are averaged over about 0.1 eV.", "A label such as Na1 counts that element's sites, in the structure's order.", "The formation energy is relative to bcc Na, hcp Y (ferromagnetic in r²SCAN+rVV10, unlike the real metal; the moments lower that metal by about 40 meV per Y atom), tetragonal Pa and trigonal Se.", "Our list of phases has no other structure of this formula, so none was compared.", "Few compounds of Pa have been made, so a missing competing phase is likelier than usual.", "A partly filled 5f shell has several states in r²SCAN, and a calculation can end in one that is up to 0.1 eV per atom above the lowest, with another gap and another ranking of the magnetic orders.", "The moments on protactinium are the spins alone, without the orbital moment, which opposes the spin and is usually as large or larger. The real moments on protactinium, and their order, may be quite different, or they may vanish.", "Protactinium has no stable isotope, so this crystal is radioactive.", "r²SCAN puts the filled 5f levels of protactinium too high and the empty ones too low, which can close a gap.", "r²SCAN+rVV10 can give a metal moments that are too large, or that the real one lacks, and can choose the wrong order."], "values": {"formation_energy_eV_per_atom": -1.806, "energy_above_hull_meV_per_atom": 32, "cohesive_energy_eV_per_atom": 4.74, "band_gap_eV": 0.0, "states_at_fermi_level_per_eV_per_atom": 0.41, "unenhanced_sommerfeld_coefficient_mJ_per_K2_per_mol_of_atoms": 0.97, "density_g_per_cm3": 5.19, "volume_Å3_per_atom": 25.37, "magnetic_order": "antiferromagnetic", "kind_of_order_is_decided_in_this_method": true, "net_moment_μB_per_formula_unit": 0.0, "formation_energy_with_spin_orbit_eV_per_atom": -1.803, "band_gap_with_spin_orbit_eV": 0.0, "states_at_fermi_level_with_spin_orbit_per_eV_per_atom": 0.48, "dimensions_of_bonding": 3, "is_polar": false, "nearest_neighbours_Å": {"Y–Se": 2.88, "Pa–Se": 2.9, "Na–Se": 2.98}, "neighbours": {"Na1": "6 Se (2 at 2.98 and 4 at 3.00 Å) [NaSe₆ octahedron, angles 87 to 93°]", "Na2": "6 Se (2 at 2.98 and 4 at 3.00 Å) [NaSe₆ octahedron, angles 87 to 93°]", "Y": "6 Se at 2.88 Å [YSe₆ octahedron]", "Pa": "6 Se at 2.90 Å [PaSe₆ octahedron]", "Se1": "2 Y at 2.88 Å, 1 Pa at 2.90 Å and 3 Na (1 at 2.98 and 2 at 3.00 Å)", "Se2": "2 Y at 2.88 Å, 1 Pa at 2.90 Å and 3 Na (1 at 2.98 and 2 at 3.00 Å)"}, "lowest_mixture_of_other_formulas": [{"formula": "NaYSe2", "space_group": "R-3m", "share_of_atoms": 0.667, "formation_energy_eV_per_atom": -1.995, "structure_is_from": "the Materials Project"}, {"formula": "Na2PaSe3", "space_group": "C2/m", "share_of_atoms": 0.25, "formation_energy_eV_per_atom": -1.581, "structure_is_from": "OQMD"}, {"formula": "PaSe", "space_group": "C2/m", "share_of_atoms": 0.083, "formation_energy_eV_per_atom": -1.358, "structure_is_by_analogy": true}], "energy_above_that_mixture_meV_per_atom": 32}, "structure": {"cell": {"a": 7.134, "b": 12.375, "c": 7.296, "beta": 109.04}, "sites": [["Na", "2a", 0, 0, 0], ["Na", "4g", 0, 0.333, 0], ["Y", "4h", 0, 0.1656, 0.5], ["Pa", "2d", 0, 0.5, 0.5], ["Se", "4i", 0.2441, 0, 0.7378], ["Se", "8j", 0.2462, 0.3319, 0.7366]], "relaxed_in": "r²SCAN+rVV10", "before_relaxation": {"source": "a calculated one from the Alexandria database", "space_group": "C2/m", "cell": {"a": 7.161, "b": 12.402, "c": 7.451, "beta": 108.69}, "sites": [["Na", "2a", 0, 0, 0], ["Na", "4g", 0, 0.3322, 0], ["Y", "4h", 0, 0.1665, 0.5], ["Pa", "2d", 0, 0.5, 0.5], ["Se", "4i", 0.2455, 0, 0.7333], ["Se", "8j", 0.2439, 0.3338, 0.7333]]}}, "notes_on_the_results": {"notes": ["Through its 6 Se, each Na shares edges with 6 Na, 4 Y and 2 Pa, and corners with 4 Y and 2 Pa. Through its 6 Se, Y shares edges with 6 Na, 3 Y and 3 Pa, and corners with 6 Na. Through its 6 Se, Pa shares edges with 6 Na and 6 Y, and corners with 6 Na."]}, "run_times": {"relaxation_and_ground_state": ["The learned potential PET-MAD, first guess at the structure, which DFT may not use (12 atoms): 9 s on 4 vCPUs (Intel Xeon).", "r²SCAN+rVV10 single point (12 atoms, 32 k-points, spin-polarised): 34 s on 4 vCPUs (Intel Xeon).", "r²SCAN+rVV10 single point, 11 runs: from 12 s (12 atoms, 160 k-points, light settings) to 87 s (24 atoms, 90 k-points, spin-polarised, light settings) on 16 vCPUs, summing to 7.0 min.", "r²SCAN+rVV10 relaxation (12 atoms, 135 k-points, spin-polarised, 4 steps): 68 s on 16 vCPUs (Intel Xeon).", "r²SCAN+rVV10 single point with band energies (24 atoms, 144 k-points, bands at 151 k-points, spin-polarised): 2.9 min on 16 vCPUs (Intel Xeon).", "r²SCAN+rVV10 single point with density of states (24 atoms, 32 k-points, 256-point k-mesh for the density of states, spin-polarised): 70 s on 16 vCPUs (Intel Xeon).", "r²SCAN+rVV10+SOC single point with density of states (24 atoms, 32 k-points, 256-point k-mesh for the density of states): 4.5 min on 16 vCPUs (Intel Xeon).", "Together these used 4.5 vCPU-hours."]}}